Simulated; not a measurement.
{"formula": "Mg3HgS4", "space_group": "Pmn2_1", "property": "band gap under pressure", "method": {"name": "r²SCAN, from cells of slightly less and more volume with the shape and atoms relaxed, at 0 K", "program": "dft", "known_error": "In our tests of r²SCAN on nine mostly stiff crystals without moments, the gap's dE/d ln V was on average 1.0 eV from the measured one and its dE/dP 7 meV per GPa, though a soft crystal's error per GPa can be many times that."}, "notes": ["The slopes leave out spin–orbit coupling, which can change them.", "The remaining notes are on the crystal's structure and ground state.", "The gap in r²SCAN is typically 20 to 30% too narrow, by our tests."], "values": {"gap_slope_with_pressure_meV_per_GPa": 61.5, "gap_slope_with_log_volume_eV": -3.64, "least_direct_gap_slope_with_log_volume_eV": -3.64, "hydrostatic_bulk_modulus_GPa": 59.3}, "structure": {"cell": {"a": 8.114, "b": 7.025, "c": 6.585}, "sites": [["Mg", "2a", 0, 0.1684, 0], ["Mg", "4b", 0.2501, 0.6662, 0.0005], ["Hg", "2a", 0, 0.8333, 0.4975], ["S", "2a", 0, 0.1791, 0.6277], ["S", "2a", 0, 0.8351, 0.1064], ["S", "4b", 0.2413, 0.3389, 0.1282]], "relaxed_in": "r²SCAN", "starting_structure": "a calculated one from the Alexandria database"}, "ground_state": {"method": "r²SCAN", "program": "dft", "energy_above_hull_meV_per_atom": 29, "band_gap_eV": 2.67, "band_gap_with_spin_orbit_eV": 2.66, "magnetic_order": "none"}, "notes_on_the_results": {"notes": ["With 2% less and more volume (steps of 0.02 in ln V), and the shape and atoms relaxed, the pressure changes by +1.24 and −1.14 GPa, which is a bulk modulus of 59.3 GPa. Each 1% of volume changes a by 0.34%, b by 0.34% and c by 0.32%.", "The r²SCAN gap changes by +73 meV when squeezed and by −73 meV when stretched, so dE/d ln V is −3.64 eV and dE/dP is 61.5 meV per GPa.", "The gap stays direct, so the least direct gap has nearly the same slope."]}, "run_times": {"this_property": ["r²SCAN relaxation in a fixed cell, 8 runs (16 atoms, 120 k-points): from 14 s (1 step) to 33 s (4 steps) on 16 vCPUs, summing to 2.8 min.", "r²SCAN single point with band energies (16 atoms, 36 k-points, bands at 46 k-points): 10 s on 16 vCPUs (AMD EPYC).", "r²SCAN single point with band energies, 2 runs (16 atoms, 36 k-points, bands at 30 k-points): 15 to 16 s each on 4 vCPUs (AMD EPYC).", "Together these used 50 vCPU-minutes."]}}